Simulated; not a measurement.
{"material": "amorphous Ga₀.₆Hf₀.₄O₁.₀₃N₀.₄₄ on SiGe₃", "family": "amorphous insulators on silicon, germanium and other cubic channels", "design": {"channel": "SiGe3", "host": "Ga", "guest": "Hf", "share": 0.4, "nitrogen": 0.3}, "what": "one cell of amorphous Ga₀.₆Hf₀.₄O₁.₀₃N₀.₄₄", "formula": "Ga29Hf19N21O50", "method": "Quenched from the melt with the learned potential PET-MAD, which also gave the vibrations, and relaxed with its cell in r²SCAN (our DFT code). The gap with vibrations is from one snapshot, so its difference from the gap at rest is noisy. A gap is at Γ. It passes over one filled level for every 20 anions, and up to as many empty ones that are spread over fewer than ten atoms. The optical permittivity is from r²SCAN in VASP.", "check_against_measurements": {"summary": "This method failed its check, against internal photoemission from one group on 12 channels and photoemission from seven groups on silicon. Between channels, a change in the insulator's conduction edge over the channel's valence edge was 0.68 eV off (root mean square), where 0.5 was allowed and predicting no change gives 0.70. A change of insulator was 0.69 eV off for electrons, against 0.64, and 0.87 for holes, against 0.92. Without silica, both were about twice as far off as predicting no change. Against internal photoemission, the conduction edges of insulators other than silica lay 0.5 eV too low on silicon, on average, and 0.5 eV too high on germanium. Barriers for holes were 0.7 eV too high on average, and Al₂O₃'s and HfO₂'s on silicon 0.9 to 2.3 eV too high. Nine of the alloy channels weren't compared, SiGe among them. The channel's gap, which the barrier for electrons subtracts, is unchecked, as are the density, the permittivity and the bonds.", "properties": {}}, "caveats": ["By our own rule, a cell is partly crystallised if its cations' strongest Bragg peak is over half a perfect crystal's. Glassy ones have 0.15 to 0.4 of it, and some lie between.", "The hybrid's gaps of these glasses can miss those of real films by about 2 eV either way. Silica's is 9.9 eV against a measured 8.9 (Afanas'ev and Stesmans, 2000)."], "quench_ps": 13.8, "partly_crystallised": false, "density_g_cm3": 7.342, "optical_permittivity_zz": 4.729, "gap_ev": {"r2scan": 2.858, "hse06": 3.774, "dielectric_dependent_pbe0": 4.177, "dielectric_dependent_pbe0_with_vibrations": 4.01}, "cations": {"Ga": {"anions_around": 4.379, "median_bond_angstrom": 1.927}, "Hf": {"anions_around": 6.211, "median_bond_angstrom": 2.13}}, "largest_force_left_ev_angstrom": 0.04, "structure_from_learned_potential": {"lattice_angstrom": [[11.435, 0.0, 0.0], [0.0, 11.435, 0.0], [0.0, 0.0, 11.435]], "sites_fractional": [["Ga", 0.8871, 0.3813, 0.3024], ["N", 0.0711, 0.181, 0.4408], ["Ga", 0.0052, 0.3933, 0.054], ["O", 0.4745, 0.2594, 0.8859], ["N", 0.5992, 0.6789, 0.3011], ["N", 0.9154, 0.4761, 0.9264], ["O", 0.9427, 0.9938, 0.047], ["Ga", 0.6042, 0.3353, 0.1135], ["O", 0.3696, 0.4282, 0.7007], ["Ga", 0.6695, 0.7148, 0.98], ["N", 0.9467, 0.2879, 0.1815], ["Hf", 0.8855, 0.5743, 0.4655], ["N", 0.8566, 0.8785, 0.7338], ["N", 0.0675, 0.5426, 0.1079], ["Hf", 0.9273, 0.2483, 0.541], ["N", 0.5452, 0.3292, 0.5765], ["O", 0.3736, 0.0901, 0.2853], ["N", 0.2078, 0.7395, 0.2537], ["O", 0.6334, 0.4078, 0.2533], ["O", 0.3408, 0.5438, 0.2136], ["O", 0.6986, 0.0767, 0.9492], ["O", 0.0024, 0.6724, 0.3693], ["O", 0.4338, 0.7406, 0.1456], ["O", 0.7842, 0.7269, 0.4831], ["O", 0.704, 0.8497, 0.0708], ["Ga", 0.7613, 0.1171, 0.3298], ["Hf", 0.3751, 0.6837, 0.3194], ["N", 0.7286, 0.3087, 0.0117], ["Ga", 0.2202, 0.9536, 0.7722], ["Ga", 0.4118, 0.2474, 0.5291], ["Hf", 0.0561, 0.1937, 0.8119], ["Hf", 0.5875, 0.0361, 0.0854], ["Hf", 0.2091, 0.0791, 0.5306], ["O", 0.3569, 0.0449, 0.7802], ["O", 0.4802, 0.5523, 0.8805], ["O", 0.1076, 0.0748, 0.1972], ["Ga", 0.4839, 0.0239, 0.6798], ["Hf", 0.621, 0.3364, 0.4156], ["O", 0.1487, 0.5121, 0.7848], ["O", 0.2385, 0.9097, 0.6148], ["O", 0.0292, 0.2483, 0.9812], ["Ga", 0.8641, 0.8735, 0.1155], ["Ga", 0.2335, 0.6502, 0.8284], ["O", 0.2485, 0.8262, 0.8631], ["Hf", 0.4463, 0.57, 0.0605], ["O", 0.6127, 0.1465, 0.3899], ["N", 0.2531, 0.2533, 0.5667], ["N", 0.6247, 0.1048, 0.7293], ["Ga", 0.3541, 0.5528, 0.5869], ["O", 0.8559, 0.0389, 0.4233], ["Ga", 0.9868, 0.6228, 0.9746], ["O", 0.9889, 0.8693, 0.5012], ["O", 0.796, 0.2702, 0.3875], ["O", 0.2599, 0.71, 0.4777], ["Ga", 0.2475, 0.0021, 0.2418], ["Ga", 0.743, 0.4774, 0.9354], ["Ga", 0.4844, 0.4085, 0.8068], ["Hf", 0.7838, 0.0325, 0.7814], ["Ga", 0.9646, 0.6234, 0.2167], ["Ga", 0.6387, 0.232, 0.8876], ["N", 0.2908, 0.6471, 0.9891], ["O", 0.5563, 0.9432, 0.2292], ["Ga", 0.6567, 0.8183, 0.2407], ["Ga", 0.8293, 0.8797, 0.4319], ["Ga", 0.6869, 0.5615, 0.2229], ["O", 0.7582, 0.0932, 0.1712], ["O", 0.0997, 0.0524, 0.6841], ["O", 0.2033, 0.9595, 0.3904], ["O", 0.0124, 0.7057, 0.8438], ["N", 0.4124, 0.0746, 0.5356], ["O", 0.5331, 0.1899, 0.1429], ["N", 0.6521, 0.3874, 0.7992], ["N", 0.8393, 0.5365, 0.2749], ["O", 0.2248, 0.2628, 0.8277], ["N", 0.724, 0.6524, 0.837], ["O", 0.8903, 0.1419, 0.8664], ["N", 0.3507, 0.6741, 0.7022], ["O", 0.9283, 0.7283, 0.0925], ["Hf", 0.504, 0.0039, 0.3967], ["Ga", 0.1043, 0.0134, 0.0469], ["N", 0.6469, 0.5684, 0.06], ["Hf", 0.3695, 0.2661, 0.2106], ["Hf", 0.5195, 0.7016, 0.7728], ["Hf", 0.718, 0.4965, 0.6624], ["O", 0.2328, 0.924, 0.0992], ["O", 0.4512, 0.5925, 0.4615], ["Hf", 0.1564, 0.356, 0.4461], ["Hf", 0.6021, 0.7208, 0.4754], ["O", 0.5185, 0.7806, 0.9309], ["O", 0.5016, 0.8579, 0.6736], ["O", 0.4514, 0.3921, 0.094], ["O", 0.1593, 0.0546, 0.9024], ["O", 0.7864, 0.3252, 0.6204], ["O", 0.2843, 0.1915, 0.079], ["O", 0.8169, 0.8505, 0.2682], ["O", 0.7171, 0.4934, 0.48], ["O", 0.2059, 0.3112, 0.2811], ["Ga", 0.2124, 0.3733, 0.697], ["Ga", 0.066, 0.2073, 0.2724], ["O", 0.8809, 0.1028, 0.646], ["N", 0.9795, 0.4111, 0.4444], ["Hf", 0.3582, 0.8303, 0.0099], ["N", 0.8859, 0.5691, 0.6589], ["Ga", 0.6515, 0.2486, 0.6618], ["O", 0.4392, 0.0039, 0.9998], ["Ga", 0.8656, 0.7148, 0.7619], ["Ga", 0.2092, 0.6233, 0.1349], ["Hf", 0.3334, 0.1571, 0.9197], ["Ga", 0.9635, 0.9555, 0.6329], ["N", 0.0306, 0.3226, 0.6875], ["O", 0.6509, 0.8971, 0.4391], ["O", 0.4434, 0.8276, 0.4377], ["O", 0.5997, 0.6272, 0.6335], ["Ga", 0.3523, 0.8007, 0.5871], ["Hf", 0.1322, 0.7918, 0.4024], ["O", 0.4434, 0.3098, 0.3701], ["Hf", 0.8584, 0.1762, 0.044], ["Ga", 0.9878, 0.4753, 0.76], ["O", 0.2158, 0.4852, 0.5434]]}, "structure_after_r2scan": {"lattice_angstrom": [[11.399, -0.035, -0.144], [-0.035, 11.089, -0.124], [-0.144, -0.124, 11.647]], "sites_fractional": [["Ga", 0.8877, 0.3812, 0.3007], ["N", 0.0681, 0.1755, 0.4428], ["Ga", 0.0152, 0.3845, 0.0599], ["O", 0.4716, 0.2625, 0.8852], ["N", 0.5995, 0.6805, 0.2994], ["N", 0.9203, 0.4657, 0.9306], ["O", 0.9404, 0.0053, 0.0406], ["Ga", 0.5899, 0.3297, 0.1107], ["O", 0.369, 0.4216, 0.6981], ["Ga", 0.6704, 0.7145, 0.9854], ["N", 0.9482, 0.2827, 0.1833], ["Hf", 0.8904, 0.5756, 0.4691], ["N", 0.8555, 0.8788, 0.7359], ["N", 0.0697, 0.5444, 0.1156], ["Hf", 0.9182, 0.237, 0.5318], ["N", 0.5451, 0.3372, 0.5713], ["O", 0.3617, 0.0665, 0.2763], ["N", 0.2196, 0.7707, 0.2574], ["O", 0.6209, 0.4095, 0.2488], ["O", 0.3333, 0.5485, 0.2158], ["O", 0.6995, 0.0624, 0.9489], ["O", 0.0163, 0.6688, 0.3725], ["O", 0.4348, 0.7382, 0.1395], ["O", 0.7973, 0.7369, 0.4824], ["O", 0.7096, 0.8502, 0.081], ["Ga", 0.7502, 0.1223, 0.3274], ["Hf", 0.3911, 0.6815, 0.3198], ["N", 0.7156, 0.305, 0.0136], ["Ga", 0.2207, 0.9494, 0.7674], ["Ga", 0.4095, 0.2505, 0.5268], ["Hf", 0.0447, 0.1888, 0.8065], ["Hf", 0.5874, 0.0246, 0.0799], ["Hf", 0.2053, 0.0756, 0.5334], ["O", 0.3509, 0.0545, 0.7696], ["O", 0.4756, 0.5558, 0.8824], ["O", 0.1005, 0.0504, 0.2051], ["Ga", 0.4828, 0.0329, 0.6789], ["Hf", 0.6105, 0.3481, 0.4108], ["O", 0.1512, 0.516, 0.7775], ["O", 0.2345, 0.8936, 0.6101], ["O", 0.039, 0.227, 0.9914], ["Ga", 0.872, 0.8848, 0.119], ["Ga", 0.2483, 0.6446, 0.8241], ["O", 0.2633, 0.8204, 0.8514], ["Hf", 0.4409, 0.5647, 0.0595], ["O", 0.6042, 0.15, 0.387], ["N", 0.2519, 0.2544, 0.5646], ["N", 0.625, 0.1145, 0.7342], ["Ga", 0.3629, 0.5442, 0.5797], ["O", 0.8445, 0.0648, 0.4412], ["Ga", 0.9873, 0.6212, 0.9831], ["O", 0.9939, 0.8804, 0.5035], ["O", 0.7846, 0.2813, 0.3813], ["O", 0.2769, 0.7, 0.4694], ["Ga", 0.2346, 0.9491, 0.2378], ["Ga", 0.7437, 0.4692, 0.9384], ["Ga", 0.4853, 0.4105, 0.804], ["Hf", 0.7819, 0.0358, 0.7891], ["Ga", 0.9645, 0.6253, 0.2212], ["Ga", 0.6353, 0.2285, 0.883], ["N", 0.2866, 0.6443, 0.9894], ["O", 0.5532, 0.9409, 0.225], ["Ga", 0.6665, 0.8263, 0.2518], ["Ga", 0.8371, 0.8946, 0.4328], ["Ga", 0.6855, 0.5616, 0.2184], ["O", 0.7539, 0.0935, 0.1728], ["O", 0.1029, 0.0488, 0.6823], ["O", 0.2029, 0.9612, 0.3974], ["O", 0.0066, 0.7068, 0.857], ["N", 0.4139, 0.0745, 0.5338], ["O", 0.5248, 0.1797, 0.1437], ["N", 0.6534, 0.3874, 0.796], ["N", 0.8378, 0.5409, 0.2788], ["O", 0.2156, 0.2681, 0.8299], ["N", 0.7234, 0.6505, 0.842], ["O", 0.8735, 0.1704, 0.8666], ["N", 0.3625, 0.6675, 0.6965], ["O", 0.9295, 0.731, 0.1003], ["Hf", 0.4959, 0.0041, 0.3899], ["Ga", 0.1202, 0.0605, 0.0465], ["N", 0.6448, 0.5649, 0.0586], ["Hf", 0.3593, 0.2433, 0.2113], ["Hf", 0.5263, 0.7078, 0.7767], ["Hf", 0.7207, 0.5029, 0.6652], ["O", 0.2293, 0.9279, 0.076], ["O", 0.4652, 0.578, 0.4558], ["Hf", 0.1538, 0.354, 0.4435], ["Hf", 0.6177, 0.714, 0.4743], ["O", 0.5268, 0.7913, 0.9323], ["O", 0.5035, 0.8655, 0.6823], ["O", 0.4337, 0.3838, 0.0952], ["O", 0.1558, 0.0517, 0.8901], ["O", 0.7875, 0.3299, 0.6141], ["O", 0.2634, 0.1779, 0.0721], ["O", 0.8304, 0.8662, 0.2722], ["O", 0.7148, 0.5115, 0.482], ["O", 0.1998, 0.298, 0.2812], ["Ga", 0.2086, 0.3693, 0.6949], ["Ga", 0.0629, 0.1893, 0.2776], ["O", 0.8919, 0.1069, 0.6628], ["N", 0.9767, 0.4079, 0.4451], ["Hf", 0.3575, 0.8333, 0.006], ["N", 0.8892, 0.5723, 0.6619], ["Ga", 0.6516, 0.257, 0.6587], ["O", 0.4372, 0.0087, 0.9886], ["Ga", 0.8652, 0.7146, 0.7724], ["Ga", 0.2101, 0.6387, 0.1378], ["Hf", 0.3289, 0.1603, 0.9138], ["Ga", 0.9644, 0.9516, 0.6426], ["N", 0.0325, 0.3209, 0.6849], ["O", 0.6598, 0.9, 0.4238], ["O", 0.4572, 0.8256, 0.4482], ["O", 0.6075, 0.6406, 0.6361], ["Ga", 0.3644, 0.7977, 0.589], ["Hf", 0.1415, 0.7917, 0.421], ["O", 0.4327, 0.3053, 0.3659], ["Hf", 0.8559, 0.1737, 0.047], ["Ga", 0.9898, 0.4736, 0.7621], ["O", 0.2164, 0.4884, 0.538]]}, "run_times": ["r²SCAN and HSE06 on the channel's crystal in our DFT code (8 atoms): 227 s on 16 vCPUs (AMD EPYC).", "melt, quench and vibrations of the glass with PET-MAD, 6 runs (119 atoms): 1,330 to 1,937 s each on 4 vCPUs (AMD EPYC, Intel Xeon).", "r²SCAN relaxation of the glass in our DFT code, 6 runs (119 atoms): 323 to 1,341 s each on 16 vCPUs (Intel Xeon).", "levels of the glass in our DFT code, once with HSE06 and twice with dielectric-dependent PBE0, 6 runs (119 atoms): 588 to 1,391 s each on 16 vCPUs (AMD EPYC, Intel Xeon).", "melt and quench of the insulator on the channel with PET-MAD, 10 runs (238 atoms): 553 to 1,222 s each on 16 vCPUs (AMD EPYC, Intel Xeon).", "r²SCAN relaxation of the stack in our DFT code, 10 runs (238 atoms): 267 to 1,088 s each on 16 vCPUs (AMD EPYC, Intel Xeon)."]}